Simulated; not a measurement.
{"formula": "SrCuScTeSe2", "space_group": "Cmcm", "property": "infrared spectrum", "method": {"name": "r²SCAN+rVV10, from the harmonic vibrations at Γ and the Born charges, with the response to a field in r²SCAN", "program": "dft", "known_error": "In our tests of r²SCAN on 200 measured infrared and Raman lines of 41 crystals, half of the frequencies were within 1.6% and nine in ten within 7%, soft ones worst, but no intensity was compared with a measurement."}, "notes": ["By symmetry, the optical modes are 5Ag + 4B1g + B2g + 5B3g, seen in Raman spectra alone; 6B1u + 6B2u + 4B3u, seen in infrared spectra alone; and 2Au, seen in neither.", "Only a few kinds of bond are examined in naming a mode's motion, so it may also stretch others.", "The lines are at their harmonic, transverse frequencies. Stability away from Γ wasn't calculated. Intensities are areas, averaged over directions and for a mole of the formula as it's written. A relative one has the largest as 100, and is null where symmetry forbids the line. Brackets give the direction of the field that is absorbed. Only the main shares of the kinetic energy are given.", "The values leave out spin–orbit coupling.", "The remaining notes are on the crystal's structure and ground state.", "r²SCAN+rVV10 puts Cu's and Ag's filled d levels too high, so such a compound's gap is typically 0.6 to 1.1 eV too narrow, and can close.", "With spin–orbit coupling a gap in r²SCAN+rVV10 is usually too narrow, so it needn't be nearer the real one than the gap without."], "caution": "Some of these results are doubtful; see the notes after them.", "values": {"infrared_active_lines": 16, "strongest_line_cm-1": 150, "its_intensity_km_per_mol": 724, "total_intensity_km_per_mol": 2005, "highest_polar_longitudinal_frequency_cm-1": 261, "lines": [{"frequency_cm-1": 38, "symmetry": "B1u (∥ c)", "relative_intensity": 2, "raman_active": false, "kinetic_energy": "Sr 38%, Se 32%"}, {"frequency_cm-1": 51, "symmetry": "B1g", "relative_intensity": null, "raman_active": true, "kinetic_energy": "Te 45%, Cu 34%, Sr 17%"}, {"frequency_cm-1": 59, "symmetry": "Ag", "relative_intensity": null, "raman_active": true, "kinetic_energy": "Te 37%, Cu 26%, Sr 22%"}, {"frequency_cm-1": 64, "symmetry": "B3g", "relative_intensity": null, "raman_active": true, "kinetic_energy": "Se 41%, Sr 33%, Cu 25%"}, {"frequency_cm-1": 67, "symmetry": "B3u (∥ a)", "relative_intensity": 1, "raman_active": false, "kinetic_energy": "Cu 34%, Se 28%, Te 22%"}, {"frequency_cm-1": 70, "symmetry": "Au", "relative_intensity": null, "raman_active": false, "kinetic_energy": "Se 65%, Sc 35%"}, {"frequency_cm-1": 78, "symmetry": "B1u (∥ c)", "relative_intensity": 2, "raman_active": false, "kinetic_energy": "Cu 35%, Te 34%, Se 21%"}, {"frequency_cm-1": 90, "symmetry": "B3g", "relative_intensity": null, "raman_active": true, "kinetic_energy": "Sr 50%, Cu 33%, Se 17%"}, {"frequency_cm-1": 95, "symmetry": "B1g", "relative_intensity": null, "raman_active": true, "kinetic_energy": "Sr 46%, Se 33%"}, {"frequency_cm-1": 104, "symmetry": "B2u (∥ b)", "relative_intensity": 3, "raman_active": false, "kinetic_energy": "Se 40%, Cu 25%, Sr 16%"}, {"frequency_cm-1": 113, "symmetry": "Ag", "relative_intensity": null, "raman_active": true, "kinetic_energy": "Sr 66%, Se 21%"}, {"frequency_cm-1": 115, "symmetry": "B3u (∥ a)", "relative_intensity": 0, "raman_active": false, "kinetic_energy": "Sr 72%, Sc 19%"}, {"frequency_cm-1": 115, "symmetry": "B1u (∥ c)", "relative_intensity": 14, "raman_active": false, "kinetic_energy": "Se 49%, Sr 43%"}, {"frequency_cm-1": 119, "symmetry": "B3g", "relative_intensity": null, "raman_active": true, "kinetic_energy": "Te 91%"}, {"frequency_cm-1": 120, "symmetry": "B2u (∥ b)", "relative_intensity": 24, "raman_active": false, "kinetic_energy": "Sr 53%, Se 41%"}, {"frequency_cm-1": 123, "symmetry": "B2g", "relative_intensity": null, "raman_active": true, "kinetic_energy": "Se 100%"}, {"frequency_cm-1": 138, "symmetry": "B1g", "relative_intensity": null, "raman_active": true, "kinetic_energy": "Se 62%, Sr 36%"}, {"frequency_cm-1": 147, "symmetry": "Au", "relative_intensity": null, "raman_active": false, "kinetic_energy": "Sc 65%, Se 35%"}, {"frequency_cm-1": 150, "symmetry": "B3u (∥ a)", "relative_intensity": 100, "raman_active": false, "kinetic_energy": "Sc 50%, Se 38%"}, {"frequency_cm-1": 153, "symmetry": "B2u (∥ b)", "relative_intensity": 3, "raman_active": false, "kinetic_energy": "Te 55%, Cu 22%", "motion": "stretches Cu–Te"}, {"frequency_cm-1": 158, "symmetry": "Ag", "relative_intensity": null, "raman_active": true, "kinetic_energy": "Te 57%, Cu 20%"}, {"frequency_cm-1": 161, "symmetry": "B1g", "relative_intensity": null, "raman_active": true, "kinetic_energy": "Cu 50%, Te 48%", "motion": "stretches Cu–Te"}, {"frequency_cm-1": 163, "symmetry": "B3u (∥ a)", "relative_intensity": 13, "raman_active": false, "kinetic_energy": "Cu 47%, Te 47%", "motion": "stretches Cu–Te"}, {"frequency_cm-1": 166, "symmetry": "B3g", "relative_intensity": null, "raman_active": true, "kinetic_energy": "Se 79%"}, {"frequency_cm-1": 167, "symmetry": "Ag", "relative_intensity": null, "raman_active": true, "kinetic_energy": "Se 93%"}, {"frequency_cm-1": 176, "symmetry": "B2u (∥ b)", "relative_intensity": 2, "raman_active": false, "kinetic_energy": "Se 47%, Cu 30%, Sc 18%", "motion": "stretches Cu–Se"}, {"frequency_cm-1": 180, "symmetry": "B1u (∥ c)", "relative_intensity": 91, "raman_active": false, "kinetic_energy": "Sc 67%"}, {"frequency_cm-1": 184, "symmetry": "B1u (∥ c)", "relative_intensity": 0, "raman_active": false, "kinetic_energy": "Se 36%, Cu 31%, Sc 19%", "motion": "stretches Cu–Se"}, {"frequency_cm-1": 186, "symmetry": "Ag", "relative_intensity": null, "raman_active": true, "kinetic_energy": "Se 57%, Cu 41%", "motion": "stretches Cu–Se"}, {"frequency_cm-1": 191, "symmetry": "B3g", "relative_intensity": null, "raman_active": true, "kinetic_energy": "Se 55%, Cu 42%", "motion": "stretches Cu–Se"}, {"frequency_cm-1": 226, "symmetry": "B1u (∥ c)", "relative_intensity": 4, "raman_active": false, "kinetic_energy": "Sc 78%, Se 17%"}, {"frequency_cm-1": 236, "symmetry": "B2u (∥ b)", "relative_intensity": 9, "raman_active": false, "kinetic_energy": "Sc 74%"}, {"frequency_cm-1": 248, "symmetry": "B2u (∥ b)", "relative_intensity": 8, "raman_active": false, "kinetic_energy": "Sc 84%, Se 15%"}]}, "structure": {"cell": {"a": 4.031, "b": 13.808, "c": 10.634}, "sites": [["Sr", "4c", 0, 0.2247, 0.25], ["Cu", "4c", 0, 0.5288, 0.25], ["Sc", "4a", 0, 0, 0], ["Te", "4c", 0, 0.9123, 0.25], ["Se", "8f", 0, 0.3724, 0.5618]], "relaxed_in": "r²SCAN+rVV10", "starting_structure": "a calculated one from the Open Quantum Materials Database"}, "ground_state": {"method": "r²SCAN+rVV10", "program": "dft", "energy_above_hull_meV_per_atom": 51, "magnetic_order": "none"}, "notes_on_the_results": {"notes": ["The second strongest line, at 180 cm⁻¹, is 91% as strong as the strongest, so a small error could make them change places.", "The Born charges, as means over directions and each element's atoms, are 2.87 for Sr, 0.31 for Cu, 3.92 for Sc, −2.18 for Te and −2.46 for Se. A line's dipole needn't follow from the mean Born charges, since their principal values run from 2.35 to 3.59 for Sr, from 1.95 to 5.04 for Sc, from −3.25 to −1.52 for Te and from −3.09 to −1.77 for Se."]}, "run_times": {"this_property": ["r²SCAN+rVV10 finite-difference Γ-point phonons with their ground state (12 atoms, 144 k-points): 1.7 min on 16 vCPUs (AMD EPYC).", "r²SCAN DFPT permittivity and Born charges with their ground state (12 atoms, 144 k-points, further k-points of its own for the field's response): 83 s on 16 vCPUs (AMD EPYC).", "Together these used 50 vCPU-minutes."]}}